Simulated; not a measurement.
{"formula": "TiTaMoCo", "space_group": "P4mm", "property": "relaxed structure and formation energy", "method": {"name": "r²SCAN", "program": "dft", "known_error": "On magnetic metals in our tests, it missed measured formation enthalpies by 0.08 eV per atom and volumes by 2% on average. Its competing phases and elements may have used any of our builds. Put on one zero, their energies agreed within 0.13 meV per atom in nine of ten, but about one magnetic run in fifty ended in another state."}, "notes": ["A learned potential took the relaxation's first steps, and DFT finished it. No distortion of lower symmetry was looked for, except any that an order of spins or orbitals brings, so the crystal may be unstable against one.", "The values with spin–orbit coupling rest on a further run, with no atom moved and the spins started along c. All the others leave it out.", "The hull is built from a list of measured and predicted phases of these elements, in the same method. Most of those were relaxed by a learned potential and then loosely by DFT, which in a few left the potential's cell as it was.", "In our tests the cohesive energies of 22 transition metals missed by 0.4 eV per atom on average, and a compound carries its elements' errors in proportion.", "The states at the Fermi level are averaged over about 0.1 eV.", "Our list of phases has no other structure of this formula, so none was compared.", "r²SCAN puts the magnetic metals Cr, Fe and Co too low in energy beside many of their compounds, so one that has been made can seem unstable, most of all where that element is among its competing phases. In our tests, the formation energies of CoSb, Co₂P, Zr₂Co, HfCo₂, FeGe, FeSi and Cr₃Si lay about 0.1 to 0.2 eV per atom above measured ones, but those of Pt's alloys with Cr or Fe (CrPt₃, FePt, FePt₃ and Fe₃Pt) lay about as far below.", "r²SCAN can give a metal moments that are too large, or that the real one lacks, and can choose the wrong order."], "caution": "Some of these results are doubtful; see the notes after them.", "values": {"formation_energy_eV_per_atom": -0.191, "energy_above_hull_meV_per_atom": 112, "cohesive_energy_eV_per_atom": 5.94, "band_gap_eV": 0.0, "states_at_fermi_level_per_eV_per_atom": 0.69, "unenhanced_sommerfeld_coefficient_mJ_per_K2_per_mol_of_atoms": 1.63, "density_g_per_cm3": 10.54, "volume_Å3_per_atom": 15.11, "magnetic_order": "antiferromagnetic", "kind_of_order_is_decided_in_this_method": false, "net_moment_μB_per_formula_unit": 0.0, "formation_energy_with_spin_orbit_eV_per_atom": -0.195, "band_gap_with_spin_orbit_eV": 0.0, "states_at_fermi_level_with_spin_orbit_per_eV_per_atom": 0.71, "dimensions_of_bonding": 3, "is_polar": true, "nearest_neighbours_Å": {"Ta–Co": 2.68, "Ti–Co": 2.69, "Ti–Mo": 2.7}, "neighbours": {"Ti": "4 Co at 2.69 Å, 4 Mo at 2.70 Å, 2 Ta at 3.01 and 3.10 Å and 4 Ti at 3.14 Å", "Ta": "4 Co at 2.68 Å, 4 Mo at 2.72 Å, 2 Ti at 3.01 and 3.10 Å and 4 Ta at 3.14 Å", "Mo": "4 Ti at 2.70 Å, 4 Ta at 2.72 Å, 2 Co at 3.04 and 3.08 Å and 4 Mo at 3.14 Å", "Co": "4 Ta at 2.68 Å, 4 Ti at 2.69 Å, 2 Mo at 3.04 and 3.08 Å and 4 Co at 3.14 Å"}, "lowest_mixture_of_other_formulas": [{"formula": "TiCo", "space_group": "Pm-3m", "share_of_atoms": 0.5, "formation_energy_eV_per_atom": -0.408, "structure_is_from": "the Materials Project"}, {"formula": "TaMo", "space_group": "Pm-3m", "share_of_atoms": 0.5, "formation_energy_eV_per_atom": -0.199, "structure_is_from": "OQMD"}], "energy_above_that_mixture_meV_per_atom": 112}, "structure": {"cell": {"a": 3.143, "c": 6.118}, "sites": [["Ti", "1a", 0, 0, 0], ["Ta", "1a", 0, 0, 0.4925], ["Mo", "1b", 0.5, 0.5, 0.75], ["Co", "1b", 0.5, 0.5, 0.2471]], "relaxed_in": "r²SCAN", "before_relaxation": {"source": "a calculated one from the Alexandria database", "space_group": "P4mm", "cell": {"a": 3.143, "c": 6.133}, "sites": [["Ti", "1a", 0, 0, 0], ["Ta", "1a", 0, 0, 0.4892], ["Mo", "1b", 0.5, 0.5, 0.7506], ["Co", "1b", 0.5, 0.5, 0.2473]]}}, "notes_on_the_results": {"notes": ["The formation energy is relative to ω-Ti (lower in r²SCAN than its usual form), bcc Ta, bcc Mo and ferromagnetic fcc Co (lower in r²SCAN than its usual form).", "The magnetic order is undecided, since the lowest states are too close to rank with confidence."]}, "run_times": {"relaxation_and_ground_state": ["The learned potential PET-OMat, first guess at the structure, which DFT may not use (4 atoms): 12 s on 4 vCPUs (AMD EPYC).", "r²SCAN single point, 12 runs: from 12 s (4 atoms, 150 k-points, spin-polarised) to 51 s (8 atoms, 400 k-points, spin-polarised, light settings) on 4 vCPUs (Intel Xeon), summing to 5.5 min.", "r²SCAN single point, 4 runs (spin-polarised): from 23 s (8 atoms, 1,734 k-points) to 1.8 min (16 atoms, 360 k-points) on 16 vCPUs (Intel Xeon), summing to 4.0 min.", "r²SCAN relaxation (4 atoms, 576 k-points, spin-polarised, 6 steps): 46 s on 4 vCPUs (Intel Xeon).", "r²SCAN relaxation, 5 runs (spin-polarised): from 32 s (4 atoms, 3,468 k-points, 6 steps) to 1.9 min (16 atoms, 144 k-points, 6 steps) on 16 vCPUs (Intel Xeon), summing to 5.5 min.", "r²SCAN single point with band energies (8 atoms, 1,734 k-points, bands at 198 k-points, spin-polarised): 34 s on 16 vCPUs (Intel Xeon).", "r²SCAN single point with density of states (8 atoms, 243 k-points, 1,944-point k-mesh for the density of states, spin-polarised): 22 s on 16 vCPUs (Intel Xeon).", "r²SCAN+SOC single point with density of states (8 atoms, 243 k-points, 1,944-point k-mesh for the density of states): 82 s on 16 vCPUs (Intel Xeon).", "Together these used 3.6 vCPU-hours."]}}